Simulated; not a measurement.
{"formula": "Y2TeO6", "space_group": "P321", "property": "spin–orbit splittings at the band edges", "method": {"name": "r²SCAN with spin–orbit coupling", "program": "dft", "known_error": "In our tests on 11 semiconductors with no atom heavier than tellurium, r²SCAN's split-off energies were typically 5% under the measured ones (in Carrier and Wei, arXiv:cond-mat/0403409), while its gaps are usually too narrow, and its spin splittings have had only one test against measurement (Sakano et al., arXiv:1205.3005)."}, "notes": ["The bands, and so the gap, were made self-consistent with spin–orbit coupling, with no atom moved.", "The remaining notes are on the crystal's structure and ground state.", "The gap in r²SCAN is typically 20 to 30% too narrow, by our tests."], "values": {"r²SCAN_gap_without_the_coupling_eV": 4.06, "r²SCAN_gap_with_the_coupling_eV": 4.07, "valence_top_at": "M", "conduction_bottom_at": "Γ", "valence_spin_splitting_meV": 0, "valence_spin_splitting_coefficient_α_eV_Å": "under 0.05", "conduction_spin_splitting_meV": 0, "conduction_spin_splitting_coefficient_α_eV_Å": "under 0.05"}, "structure": {"cell": {"a": 9.063, "c": 5.189}, "sites": [["Y", "3e", 0.3822, 0, 0], ["Y", "3f", 0.719, 0, 0.5], ["Te", "1a", 0, 0, 0], ["Te", "2d", "1/3", "2/3", 0.5034], ["O", "6g", 0.0767, 0.1991, 0.2109], ["O", "6g", 0.1336, 0.5892, 0.2909], ["O", "6g", 0.2269, 0.4651, 0.7172]], "relaxed_in": "r²SCAN", "starting_structure": "a calculated one from the Alexandria database"}, "ground_state": {"method": "r²SCAN", "program": "dft", "energy_above_hull_meV_per_atom": 12, "magnetic_order": "none"}, "notes_on_the_results": {"notes": ["Without the coupling, neither edge is a threefold level that lies clear of the other bands, so no split-off energy is given.", "Spins at the valence edge: the band's two branches lie within 1 meV of each other. Near M they have no splitting that is linear in k, or one with a coefficient under 0.05 eV Å. The fit gives about 0.011, which is too small to be resolved here.", "Spins at the conduction edge: the band's two branches lie within 1 meV of each other. Near Γ they have no splitting that is linear in k, or one with a coefficient under 0.05 eV Å. The fit gives about 0.007, which is too small to be resolved here.", "The remaining notes are on the crystal's structure and ground state.", "The crystal lies 12 meV per atom above another structure of this formula, a measured one (COD 2213598) in space group P2_12_12_1."]}, "run_times": {"this_property": ["r²SCAN+SOC single point with band energies (27 atoms, 36 k-points, with a search for the band edges over many further k-points): 84 s on 16 vCPUs (AMD EPYC)."]}}